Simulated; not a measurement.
{"formula": "Mg3RhZn", "space_group": "Pmmn", "property": "optical response and colour of a metal", "method": {"name": "r²SCAN", "program": "dft", "known_error": "In our tests on 21 metals, its reflectance near 633 nm missed the measured one by 4 percentage points in the median, but by 19 to 28 in copper, TiN and AuAl₂, and in an earlier test by 38 in VN."}, "notes": ["The spectrum is that of independent particles, without local fields or spin–orbit coupling. The free electrons' damping isn't calculated, but taken as 0.1 eV. The transitions between bands are smeared by 0.1 eV, and their lifetimes, which would smooth peaks and dips, are left out.", "A reflectance is a flat surface's at normal incidence, and the colour is that of its mirror reflection in daylight. They and ε are means over polarisations. The film is free-standing and has that mean ε, and the sunlight is AM1.5G. The sphere is far smaller than the wavelength, and a value for a range is a mean over photon energy. The dip is the lowest clear local minimum from 390 to 750 nm, and its place is only rough.", "The lowest plasmon is taken as the first energy at which ε₁ rises through zero with an ε₂ under 2, or under 5 if that zero is sharp. The strongest peak of energy loss can lie far higher. Over 8 eV ε₁ often grazes zero, so the plasmon can be many eV wide, and another zero could have counted. Its energy hasn't been tested against measurement."], "values": {"unscreened_plasma_energy_of_free_electrons_eV": 5.49, "least_unscreened_plasma_energy_over_polarisations_eV": 4.55, "polarisation_of_plasmon_and_onset": "along a", "lowest_plasmon_eV": 12.17, "interband_onset_eV": null, "reflectance_percent": {"450 nm": 55, "550 nm": 69, "633 nm": 65, "650 nm": 63}, "permittivity_at_633_nm": {"ε1": -10, "ε2": 19}, "dip_in_reflectance": {"wavelength_nm": 430, "reflectance_percent": 54}, "interband_ε2": {"0.5 eV": 91, "0.75 eV": 49, "1 eV": 29, "1.25 eV": 20, "1.5 eV": 15, "2 eV": 18, "3 eV": 11, "5 eV": 3.7}, "plasmonic_quality_−ε1/ε2_at_633_nm": 0.55, "colour_CIELAB": {"L*": 85, "a*": -4, "b*": 9, "C*": 10}, "sunlight_absorbed_by_an_opaque_piece_percent": 30, "daylight_through_a_10_nm_film_percent": 29, "width_of_hyperbolic_range_eV": 0.0, "absorption_of_a_small_sphere_in_water_um2_per_um3": {"400 to 700 nm": 21, "700 to 1350 nm": 5.1}, "mean_interband_ε2_from_800_to_2500_nm": 35}, "structure": {"origin_choice": 2, "cell": {"a": 4.334, "b": 7.649, "c": 5.449}, "sites": [["Mg", "2a", 0.25, 0.25, 0.2452], ["Mg", "4e", 0.25, 0.055, 0.7166], ["Rh", "2b", 0.25, 0.75, 0.4912], ["Zn", "2b", 0.25, 0.75, 0.0349]], "relaxed_in": "r²SCAN", "starting_structure": "a calculated one from the Alexandria database"}, "ground_state": {"method": "r²SCAN", "program": "dft", "energy_above_hull_meV_per_atom": 75, "magnetic_order": "none"}, "notes_on_the_results": {"notes": ["The free electrons' plasma energy is 5.49 eV (6.3 along a, 5.5 along b and 4.6 along c). The plasmon is given for light polarised along a, where the crystal conducts best. With the transitions between bands, the lowest plasmon lies at 12.17 eV, where that polarisation's ε₁ rises through zero and ε₂, with the free electrons' part, is 0.85.", "For light polarised along a, the ε₂ of the transitions between bands is already over 1 at 0.3 eV, the lowest energy that is looked at, so no onset is given. A clear window, in which it stays under 1 just above the plasmon, is looked for only where the plasmon lies under 5 eV.", "At 633 nm, by axis, ε is −15 + 19i along a, −13 + 19i along b and −1.7 + 18i along c. Depending on the polarisation, it reflects 72% along a, 69% along b and 54% along c, a contrast of 18 points.", "The absorption of a small sphere of it in water has no strong, clear peak between 0.5 and 5 eV, but rises to 142 μm² per μm³ by 5 eV. The sphere's plasmon needs ε₁ near −3.5 and a small ε₂."]}, "run_times": {"this_property": ["r²SCAN single point with independent-particle optics (10 atoms, 336 k-points, 168-point k-mesh for the optics, 126 bands, k·p interpolation between the k-points): 83 s on 4 vCPUs (AMD EPYC)."]}}